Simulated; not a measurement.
{"formula": "MgTi2O5", "space_group": "P2_1", "property": "piezoelectric response", "method": {"name": "r²SCAN, from the Berry phases and stresses of strained cells, the Born charges and the vibrations at Γ, at 0 K", "program": "dft", "known_error": "In our tests of r²SCAN on three crystals like wurtzite, d₃₃ was 2 to 20% from the measured one, and a soft crystal's coefficients, or those whose electrons' and atoms' parts largely cancel, can be much further off."}, "notes": ["The coefficients are the independent ones of one domain, in Voigt's notation, with x along a and y in the plane of a and b. e is for a held strain, and d for a free crystal. Both change sign in the inverted crystal.", "The remaining notes are on the crystal's structure and ground state.", "In a wide-gap oxide of Ti, V, Nb, Ta, Mo or W, the gap in r²SCAN is typically 0 to 15% below the measured edge of absorption, by our tests."], "values": {"largest_longitudinal_e_C_per_m2": 0.25, "largest_longitudinal_d_pC_per_N": 1.1, "largest_shear_d_pC_per_N": 3.0, "size_of_hydrostatic_d_pC_per_N": 0.6, "largest_longitudinal_g_mV_m_per_N": 5.0, "largest_thickness_coupling_k2_percent": 0.1, "largest_shear_thickness_coupling_k2_percent": 0.4, "largest_clamped_film_e31f_C_per_m2": 0.21, "largest_harvesting_figure_GPa": 0.2, "e_C_per_m2": {"e14": 0.08, "e16": -0.21, "e21": 0.07, "e22": -0.25, "e23": -0.14, "e25": -0.1, "e34": -0.03, "e36": 0.09}, "d_pC_per_N": {"d14": 1.0, "d16": -2.6, "d21": 0.7, "d22": -1.0, "d23": -0.4, "d25": -1.3, "d34": -0.4, "d36": 1.1}, "elastic_constants_GPa": {"C11": 287, "C12": 91.5, "C13": 159, "C22": 270, "C23": 111, "C33": 303, "C44": 93.3, "C55": 62.8, "C66": 82.5, "C15": -8.2, "C25": 9.2, "C35": 18.1, "C46": 5.1}}, "structure": {"cell": {"a": 5.215, "b": 9.976, "c": 10.534, "beta": 96.55}, "sites": [["Mg", "2a", 0.0117, 0.0009, 0.3967], ["Mg", "2a", 0.2316, 0.817, 0.9525], ["Mg", "2a", 0.3398, 1, 0.7331], ["Ti", "2a", 0.1024, 0.3174, 0.3765], ["Ti", "2a", 0.1094, 0.6823, 0.3776], ["Ti", "2a", 0.2237, 0.1882, 0.9571], ["Ti", "2a", 0.3194, 0.4984, 0.9359], ["Ti", "2a", 0.4449, 0.3125, 0.711], ["Ti", "2a", 0.4452, 0.6927, 0.7101], ["O", "2a", 0.0289, 0.0034, 0.5911], ["O", "2a", 0.0713, 0.6267, 0.9827], ["O", "2a", 0.0979, 0.3662, 0.9835], ["O", "2a", 0.1387, 0.1807, 0.7741], ["O", "2a", 0.1482, 0.8183, 0.7633], ["O", "2a", 0.1795, 0.3147, 0.5664], ["O", "2a", 0.1919, 0.6857, 0.5622], ["O", "2a", 0.2603, 0.1397, 0.3515], ["O", "2a", 0.2624, 0.8644, 0.3486], ["O", "2a", 0.2878, 0.5032, 0.7497], ["O", "2a", 0.4044, 0.3659, 0.3159], ["O", "2a", 0.4051, 0.0079, 0.9306], ["O", "2a", 0.4137, 0.6377, 0.3186], ["O", "2a", 0.4787, 0.1816, 0.1059], ["O", "2a", 0.4902, 0.8202, 0.1088]], "relaxed_in": "r²SCAN", "starting_structure": "a calculated one from the Materials Project"}, "ground_state": {"method": "r²SCAN", "program": "dft", "energy_above_hull_meV_per_atom": 0, "magnetic_order": "none"}, "notes_on_the_results": {"notes": ["The longitudinal e is largest in size along b, at −0.25 C/m². Of that, −0.05 comes from the electrons with the atoms held, and −0.20 from the atoms' shifts, to which the vibration at 275 cm⁻¹ (56% O, 27% Ti and 17% Mg, by kinetic energy) gives −0.12.", "A plate's most nearly longitudinal thickness vibration has a coupling k² of up to 0.1%, with the plate's normal along (x, y, z) = (−0.39, 0.91, 0.16). Along it, the static permittivity with the cell held is 25.4, and the stiffness against stretching is 265 GPa. A shear thickness vibration's k² is up to 0.4%, with the normal along (x, y, z) = (−0.93, 0.00, 0.37). Its motion is along (x, y, z) = (0.00, 1.00, 0.00), with an e of 0.24 C/m² in size and a stiffness at zero field of 80.4 GPa. The static permittivity along that normal is 21.0.", "In a film that its substrate holds in the plane, the transverse coefficient e₃₁,f, which is the charge on its faces for a stretch in the plane, is up to 0.21 C/m² in size, with the film's normal along (x, y, z) = (−0.56, 0.80, 0.24). With that normal, e₃₁,f is +0.21 C/m² for a stretch along (x, y, z) = (0.74, 0.61, −0.30), against −0.05 for one across that. Of the +0.21, +0.04 comes from the electrons with the atoms held, and +0.17 from the atoms' shifts, to which the vibration at 565 cm⁻¹ (90% O, by kinetic energy) gives +0.11. The harvesting figure e₃₁,f²/ε is up to 0.20 GPa, with the normal along (x, y, z) = (−0.62, 0.74, 0.26), where the film's relative permittivity is 24.0.", "In size, the largest longitudinal d is 1.1 pC/N, along (x, y, z) = (−0.57, 0.80, 0.20). The largest voltage coefficient g of a plate with electrodes on its faces, which is d over the free crystal's permittivity, both along its normal, is 5.0 mV m/N, along (x, y, z) = (−0.65, 0.73, 0.23). The largest shear coefficient of any cut is 3.0 pC/N in size, with the field along (x, y, z) = (−0.93, 0.00, 0.38), and the shear in a plane that contains the field. The hydrostatic coefficient, which is the polarisation that an equal pressure on all sides gives, is 0.6 pC/N in size. For a field along the polar axis, in whichever sense gives the larger result, the least of the three principal strain coefficients is −1.0 pC/N."]}, "run_times": {"this_property": ["r²SCAN DFPT Γ-point phonons, permittivity and Born charges with their ground state (48 atoms, 20 k-points, further k-points of its own for the field's response): 8.4 min on 16 vCPUs (Intel Xeon).", "r²SCAN single point with Berry-phase polarisation, 9 runs (48 atoms, 45 k-points): 33 to 53 s each on 16 vCPUs (Intel Xeon), summing to 6.8 min.", "Together these used 4.1 vCPU-hours."]}}